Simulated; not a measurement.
{"formula": "Pd14GaAl", "space_group": "P4/mmm", "property": "plasma frequency and Fermi velocity", "method": {"name": "r²SCAN", "program": "The DFT code and BoltzTraP2 26.3.1", "known_error": "In our tests on 28 metals, its plasma frequencies missed the measured ones by 13% in the median and were mostly too high, most of all in the magnets Fe and FeSn, at 1.7 and 2.6 times the measured."}, "notes": ["The sums over the Fermi surface are at 300 K, without spin–orbit coupling. The plasma frequency is Drude's, unscreened. All electrons are taken to have one mean free path λ, which isn't calculated. Correlations that make electrons heavier are left out."], "caution": "Some of these results are doubtful; see the notes after them.", "values": {"plasma_frequency_eV": 4.74, "rms_fermi_velocity_1e5_m_per_s": 3.57, "resistivity_times_mean_free_path_1e-16_ohm_m2": 9.36, "lowest_plasma_frequency_eV": 4.39, "highest_plasma_frequency_eV": 4.9, "resistivity_times_mean_free_path_along_best_axis_1e-16_ohm_m2": 8.94, "resistivity_times_mean_free_path_along_worst_axis_1e-16_ohm_m2": 10.3}, "structure": {"cell": {"a": 5.552, "c": 7.647}, "sites": [["Pd", "1a", 0, 0, 0], ["Pd", "1c", 0.5, 0.5, 0], ["Pd", "2e", 0, 0.5, 0.5], ["Pd", "2f", 0, 0.5, 0], ["Pd", "8r", 0.2506, 0.2506, 0.2582], ["Ga", "1b", 0, 0, 0.5], ["Al", "1d", 0.5, 0.5, 0.5]], "relaxed_in": "r²SCAN", "starting_structure": "a calculated one from the Alexandria database"}, "ground_state": {"method": "r²SCAN", "program": "dft", "energy_above_hull_meV_per_atom": 16, "magnetic_order": "none"}, "notes_on_the_results": {"notes": ["The plasma frequency is 4.90 eV in the ab plane and 4.39 along c, with a root mean square of 4.74. On their own k-mesh, these sums have 0.99 states per eV and atom at the Fermi level.", "The resistivity times λ is 8.94 × 10⁻¹⁶ Ω m² in the ab plane and 10.3 along c, with a harmonic mean of 9.36.", "A check of the slopes at some points suggests that the interpolation makes the plasma frequency about 5% too low."]}, "run_times": {"this_property": ["r²SCAN single point with band energies, 39 runs (16 atoms, 245 k-points): from 21 s (bands at 40 k-points) to 1.8 min (bands at 537 k-points) on 16 vCPUs (Intel Xeon), summing to 31 min.", "BoltzTraP2, band interpolation and Boltzmann transport, 5 runs (16 atoms, 15 bands): from 8 s (40 irreducible k-points) to 22 s (1,404 irreducible k-points) on 4 vCPUs (AMD EPYC), summing to 64 s.", "BoltzTraP2, band interpolation and Boltzmann transport, 2 runs (16 atoms, 15 bands): 69 s (3,756 irreducible k-points) and 9.4 min (10,092 irreducible k-points) on 32 vCPUs (AMD EPYC).", "Together these used 14 vCPU-hours."]}}